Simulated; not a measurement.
{"formula": "YMgScSe4", "space_group": "Imma", "property": "band gap under pressure", "method": {"name": "r²SCAN+rVV10, from cells of slightly less and more volume with the shape and atoms relaxed, at 0 K", "program": "dft", "known_error": "In our tests of r²SCAN on nine mostly stiff crystals without moments, the gap's dE/d ln V was on average 1.0 eV from the measured one and its dE/dP 7 meV per GPa, though a soft crystal's error per GPa can be many times that."}, "notes": ["The remaining notes are on the crystal's structure and ground state.", "The gap in r²SCAN+rVV10 is typically 20 to 30% too narrow, by our tests."], "structure": {"cell": {"a": 7.972, "b": 8.092, "c": 11.37}, "sites": [["Y", "4a", 0, 0, 0], ["Mg", "4e", 0, 0.25, 0.6267], ["Sc", "4c", 0.25, 0.25, 0.25], ["Se", "8h", 0, 0.0191, 0.2497], ["Se", "8i", 0.2468, 0.25, 0.0117]], "relaxed_in": "r²SCAN+rVV10", "starting_structure": "a calculated one from the Alexandria database"}, "values": {"gap_slope_with_pressure_meV_per_GPa": -24.1, "gap_slope_with_log_volume_eV": 1.46, "least_direct_gap_slope_with_log_volume_eV": 1.46, "hydrostatic_bulk_modulus_GPa": 60.7}, "ground_state": {"method": "r²SCAN+rVV10", "program": "dft", "energy_above_hull_meV_per_atom": 13, "band_gap_eV": 1.59, "magnetic_order": "none"}, "notes_on_the_results": {"notes": ["With 2% less and more volume (steps of 0.02 in ln V), and the shape and atoms relaxed, the pressure changes by +1.27 and −1.16 GPa, which is a bulk modulus of 60.7 GPa. Each 1% of volume changes a by 0.36%, b by 0.31% and c by 0.33%.", "The r²SCAN+rVV10 gap changes by −30 meV when squeezed and by +28 meV when stretched, so dE/d ln V is 1.46 eV and dE/dP is −24.1 meV per GPa.", "The gap stays direct, so the least direct gap has nearly the same slope."]}, "run_times": {"this_property": ["r²SCAN+rVV10 relaxation in a fixed cell, 8 runs (14 atoms, 5×5×5 k-mesh): from 11 s (1 step) to 18 s (3 steps) on 16 vCPUs (AMD EPYC), summing to 2.0 min.", "r²SCAN+rVV10 single point with band energies, 3 runs (14 atoms, 3×3×3 k-mesh): from 7 s (bands at 24 k-points) to 10 s (bands at 37 k-points) on 16 vCPUs, summing to 26 s.", "Together these used 40 vCPU-minutes."]}}